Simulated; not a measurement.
{"material": "amorphous Co₆₅Zr₁₅Fe₁₄B₆", "nominal_atomic_percent": {"B": 6.0, "Co": 65.0, "Fe": 14.0, "Zr": 15.0}, "how_its_cells_were_made": "The learned potential PET-OMat-S 1.0 cooled 4 melts of about 100 atoms (starting temperature 3100 to 3600 K) at 85 to 98 K/ps, with its pressure corrected to DFT's, to 45% of their starting temperature, and then to 300 K in a few ps. VASP, in r²SCAN at one k-point, with collinear spin from a ferromagnetic start, then relaxed each glass's atoms and volume at 0 K. So fast a quench leaves more disorder than a real glass has, and the composition may really crystallise or unmix.", "cell": "Number 1 of 4. One cell's values scatter about the glass's.", "atoms_in_the_cell": {"B": 6, "Co": 64, "Fe": 14, "Zr": 15}, "structure": {"method": "A learned potential's quench, relaxed in r²SCAN by VASP.", "cubic_cell_side_angstrom": 10.704, "positions_angstrom": {"B": [[2.3, 10.05, 4.57], [2.16, 0.76, 3.55], [8.08, 9.98, 7.8], [5.69, 5.39, 6.24], [5.02, 5.38, 9.04], [7.99, 4.2, 4.4]], "Co": [[9.6, 0.73, 0.75], [2.96, 6.55, 2.49], [9.55, 0.86, 7.4], [8.09, 8.56, 9.43], [7.38, 8.09, 1.57], [3.47, 2.37, 3.37], [6.04, 8.95, 10.53], [4.11, 10.65, 3.87], [9.13, 6.68, 0.23], [8.53, 3.15, 7.52], [0.65, 2.25, 6.87], [0.92, 2.44, 4.22], [6.72, 6.62, 9.85], [10.25, 4.2, 8.5], [1.17, 10.11, 0.01], [8.64, 5.2, 6.35], [2.48, 1.08, 5.57], [9.64, 7.45, 2.52], [2.47, 4.51, 3.64], [8.07, 4.51, 9.93], [8.86, 2.11, 9.49], [9.02, 6.28, 8.57], [6.8, 3.62, 5.99], [6.82, 5.03, 8.0], [3.46, 8.43, 3.81], [9.84, 8.99, 7.3], [6.48, 9.62, 3.57], [1.78, 4.19, 7.81], [3.01, 5.93, 8.57], [1.05, 6.87, 3.97], [5.32, 0.53, 0.05], [1.51, 3.77, 10.2], [1.49, 8.58, 5.6], [0.87, 7.51, 0.92], [5.12, 6.93, 1.07], [9.24, 3.43, 2.98], [6.34, 3.28, 3.39], [2.94, 4.03, 1.38], [4.66, 4.25, 4.82], [5.27, 7.99, 5.52], [9.57, 1.19, 3.01], [0.49, 1.77, 9.47], [7.66, 7.73, 4.06], [9.18, 5.88, 4.15], [5.13, 6.77, 7.58], [4.41, 4.26, 7.34], [5.05, 9.4, 1.84], [0.55, 5.83, 9.91], [5.44, 7.28, 3.23], [8.89, 9.67, 3.18], [5.62, 1.08, 2.58], [7.4, 0.3, 9.59], [3.12, 8.43, 1.04], [8.26, 9.88, 5.62], [4.41, 7.56, 9.67], [6.63, 5.69, 4.56], [2.77, 1.58, 10.47], [3.78, 3.87, 9.73], [3.19, 8.17, 7.58], [3.69, 9.74, 6.05], [4.76, 4.92, 2.6], [3.49, 9.99, 9.9], [6.03, 10.19, 5.7], [2.82, 6.0, 0.19]], "Fe": [[10.45, 8.11, 9.49], [3.29, 0.26, 1.64], [9.88, 3.57, 0.29], [9.9, 8.09, 4.95], [7.32, 1.16, 6.9], [9.11, 2.55, 5.31], [5.67, 4.67, 0.25], [2.68, 3.38, 5.76], [7.38, 10.47, 1.41], [4.65, 2.56, 1.08], [9.52, 9.09, 0.8], [9.73, 10.42, 9.37], [2.07, 7.98, 9.62], [7.51, 1.16, 4.13]], "Zr": [[5.03, 1.82, 5.51], [7.47, 2.44, 1.09], [6.03, 2.66, 8.91], [7.56, 7.55, 6.84], [7.62, 5.48, 2.04], [3.29, 6.28, 5.55], [0.99, 9.39, 2.64], [0.37, 5.18, 2.05], [0.65, 6.81, 7.36], [1.1, 2.0, 1.68], [3.17, 1.82, 8.04], [5.46, 9.76, 8.14], [1.38, 10.12, 7.94], [0.29, 4.58, 5.34], [10.68, 0.15, 5.15]]}}, "density": {"method": "The volume that VASP's r²SCAN gave after the learned potential's quench.", "known_error": "Against 31 measured amorphous metals it was 3% high on average, and its root-mean-square error in a change was 9%.", "g_per_cm3": 8.11}}